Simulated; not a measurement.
{"formula": "Sr4SbAsI2", "space_group": "P2/m", "property": "refractive index and optical absorption", "method": {"name": "r²SCAN+rVV10 by independent particles, moved to HSE06's gap, without excitons, local fields, phonons or spin–orbit coupling", "program": "dft", "known_error": "In our tests on 54 crystals with direct gaps over 1.2 eV, it missed the refractive index measured below the gap by 3% on average, while Abbe numbers were about a quarter too high, and absorption near the edge was often only half the measured."}, "notes": ["If p, d or f levels of Sb and I form a band edge, spin–orbit coupling mixes them, which can brighten a weak or forbidden transition, though not one that parity forbids, and can shrink the spread between polarisations.", "The onsets share the error of HSE06's gap. In our tests on 150 semiconductors to which it gave 1 to 4 eV, HSE06 missed the measured gap by 0.3 eV on average, and was up to about 1 eV too narrow in ionic ones.", "The remaining notes are on the crystal's structure and ground state.", "The gap in r²SCAN+rVV10 is typically 20 to 30% too narrow, by our tests."], "caution": "Some of these results are doubtful; see the notes after them.", "values": {"refractive_index_at_long_wavelengths": 2.4, "electronic_permittivity": 5.77, "refractive_index_at_589_nm": 2.85, "refractive_index_at_589_nm_by_polarisation": {"perpendicular to the ab plane": 2.73, "along b": 2.86, "along a": 2.95}, "birefringence_at_long_wavelengths": 0.027, "birefringence_at_589_nm": 0.22, "abbe_number": null, "onset_of_direct_absorption_at_1_per_μm_eV": 2.04, "onset_above_band_gap_eV": 0.33, "onset_of_direct_absorption_at_10_per_μm_eV": 2.47, "direct_absorption_at_589_nm_per_μm": 1.9, "efficiency_of_an_ideal_solar_cell_0.5_μm_thick_by_direct_absorption_percent": 21.8}, "structure": {"cell": {"a": 8.167, "b": 4.705, "c": 8.244, "beta": 109.28}, "sites": [["Sr", "2m", 0.2744, 0, 0.796], ["Sr", "2n", 0.2466, 0.5, 0.208], ["Sb", "1a", 0, 0, 0], ["As", "1e", 0.5, 0.5, 0], ["I", "1f", 0, 0.5, 0.5], ["I", "1g", 0.5, 0, 0.5]], "relaxed_in": "r²SCAN+rVV10", "starting_structure": "a calculated one from the Alexandria database"}, "ground_state": {"method": "r²SCAN+rVV10", "program": "dft", "energy_above_hull_meV_per_atom": 13, "magnetic_order": "none"}, "notes_on_the_results": {"notes": ["Every transition is moved up by 0.34 eV, which makes the least direct gap 1.71 eV, as in HSE06. That is also its band gap.", "The transition across r²SCAN+rVV10's least direct gap, at Γ, is weak: its Kane energy 2|p|²/m is 0.34 eV, as a mean over polarisations. The first transition at that point whose mean Kane energy is 1 eV or more lies 0.50 eV higher.", "Direct absorption that is under 1 per μm, but can still matter in a thick piece, begins at the least direct gap of 1.71 eV.", "Some polarisation reaches 1 per μm at 1.76 eV, and at 2.19 eV all of them do, a spread of 0.43 eV. The first polarisation lies along b and the last perpendicular to the ab plane, 90° apart.", "Up to 9 eV, the mean ε₂, smoothed by 0.1 eV, has peaks of 6.9 at 3.9 eV and 4.8 at 8.5 eV.", "Light of 589 nm lies above the direct gap, so the index there is the real part of a complex one, which we haven't tested and which can change fast with the wavelength. The mean index rises by 0.1813 from 656 to 486 nm, for an Abbe number of 10.2, which doesn't count, since the crystal absorbs at or near those wavelengths.", "Sunlight (AM1.5G) offers 22.1 mA/cm² above the band gap of 1.71 eV, of which a film 500 nm thick on a mirror, with no reflection at its front, absorbs 16.9. With only the radiative loss of a perfect absorber with that gap, a film's efficiency would be 21.8%.", "Spin–orbit coupling, which is left out, narrows the least direct gap by 0.10 eV, and may move the onsets by as much."]}, "run_times": {"this_property": ["HSE06 single point with band energies (8 atoms, 54 k-points, bands at 6 k-points): 12 s on 16 vCPUs (AMD EPYC).", "r²SCAN+rVV10 single point with independent-particle optics (8 atoms, 54 k-points, 123 bands, k·p interpolation between the k-points): 84 s on 4 vCPUs (Intel Xeon).", "r²SCAN+rVV10 single point with independent-particle optics (8 atoms, 54 k-points, 1 k-point for the optics, 35 empty bands): 39 s on 4 vCPUs (Intel Xeon).", "Together these used 11 vCPU-minutes."]}}